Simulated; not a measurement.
{"formula": "HgTe", "space_group": "P3_221", "property": "Seebeck coefficient against doping and temperature", "of": {"carriers": "electrons"}, "method": {"name": "Boltzmann equation at a constant relaxation time, on HSE06's bands with spin–orbit coupling, as our own script fitted them to its levels and r²SCAN's", "program": "The DFT code and BoltzTraP2 26.3.1", "known_error": "In our tests on 16 doped crystals with gaps under 1 eV in r²SCAN, it missed 66 measured coefficients by 20 μV/K in the median, and nine in ten by under 70. Our checks add no k-points between the lines that a note describes, so a value can occasionally be off by several times what they show, above all where many bands cross near an edge, as in a supercell."}, "notes": ["Each mass is that of one parabolic band with as many electrons and the same conductivity or Seebeck coefficient. Those are of the electrons alone, and count the undoped crystal's own among them.", "The values without an axis are for grains of all orientations side by side.", "While one sign of carrier conducts, the coefficient depends on how the relaxation time changes with energy, and not on its length. The second set of values has scattering in proportion to the density of states, which in doped crystals missed measurements by more, nearly always falling short, and sometimes had the wrong sign.", "Doping only moves the Fermi level in the static crystal's bands, which is crude at 10²¹ per cm³. Phonon drag and polarons are left out, and whether the crystal can be so doped or so heated isn't calculated.", "The remaining notes are on the crystal's structure and ground state.", "Without spin–orbit coupling, a narrow gap in r²SCAN+rVV10 of a compound of Sb, Te, Hg or Tl can be too wide as well as too narrow."], "caution": "Some of these results are doubtful; see the notes after them.", "structure": {"cell": {"a": 4.558, "c": 10.284}, "sites": [["Hg", "3a", 0.3374, 0, "2/3"], ["Te", "3b", 0.4695, 0, "1/6"]], "relaxed_in": "r²SCAN+rVV10", "starting_structure": "a calculated one from the Materials Project"}, "values": {"net_doping_per_cm3": [1e+18, 1e+19, 1e+20, 1e+21], "seebeck_coefficient_microvolt_per_K": {"300 K": [-354, -183, -104, -38], "600 K": [-516, -328, -174, -70], "900 K": [-560, -410, -232, -100]}, "seebeck_coefficient_with_scattering_by_density_of_states_microvolt_per_K": {"300 K": [-291, null, -29, 20], "600 K": [-386, -196, -64, 8], "900 K": [-448, -271, -109, -10]}, "seebeck_coefficient_by_axis_microvolt_per_K": {"a": {"300 K": [-354, -180, -98, -37], "600 K": [-508, -319, -169, -73], "900 K": [-535, -404, -229, -105]}, "c": {"300 K": [null, -187, -109, -38], "600 K": [-525, -336, -179, -67], "900 K": [-583, -415, -235, -95]}}, "conductivity_over_relaxation_time_1e18_per_ohm_m_s": {"300 K": [0.11, 1.1, 10, 77], "600 K": [0.1, 1.0, 9.9, 72], "900 K": [0.11, 0.94, 9.0, 67]}, "conductivity_over_relaxation_time_by_axis_1e18_per_ohm_m_s": {"a": {"300 K": [0.083, 0.85, 7.5, 52], "600 K": [0.078, 0.77, 7.1, 50], "900 K": [0.078, 0.68, 6.4, 47]}, "c": {"300 K": [null, 1.5, 16, 130], "600 K": [0.15, 1.6, 16, 120], "900 K": [0.16, 1.5, 14, 110]}}, "undoped_seebeck_coefficient_microvolt_per_K": {"600 K": -501, "900 K": -358}, "undoped_seebeck_coefficient_with_scattering_by_density_of_states_microvolt_per_K": {"600 K": -715, "900 K": -463}, "undoped_seebeck_coefficient_by_axis_microvolt_per_K": {"a": {"600 K": -362, "900 K": -232}, "c": {"600 K": -669, "900 K": -507}}, "undoped_conductivity_over_relaxation_time_1e18_per_ohm_m_s": {"600 K": 0.0011, "900 K": 0.04}, "undoped_conductivity_over_relaxation_time_by_axis_1e18_per_ohm_m_s": {"a": {"600 K": 0.00094, "900 K": 0.032}, "c": {"600 K": 0.0015, "900 K": 0.055}}, "undoped_carriers_of_each_sign_per_cm3": {"600 K": 8700000000000000.0, "900 K": 3.2e+17}, "fermi_level_above_the_conduction_band_bottom_eV": {"300 K": [-0.03, 0.04, 0.17, 0.43], "600 K": [-0.14, -0.02, 0.14, 0.41], "900 K": [-0.29, -0.11, 0.09, 0.38]}, "conductivity_mass_in_electron_masses": {"300 K": [0.27, 0.26, 0.27, 0.37], "600 K": [0.27, 0.27, 0.28, 0.39], "900 K": [0.3, 0.3, 0.31, 0.42]}, "seebeck_mass_in_electron_masses": {"300 K": [0.34, 0.38, 0.81, 1.3], "600 K": [0.6, 0.63, 0.82, 1.2], "900 K": [0.8, 0.81, 0.91, 1.2]}, "highest_power_factor_over_relaxation_time_1e10_W_per_m_K2_s": {"300 K": 11, "600 K": null, "900 K": 68}, "doping_at_that_power_factor_per_cm3": {"300 K": 1e+20, "600 K": null, "900 K": 7e+20}, "seebeck_coefficient_at_that_power_factor_microvolt_per_K": {"300 K": -94, "600 K": null, "900 K": -118}, "with_a_coefficient_of_at_least_100_microvolt_per_K": {"highest_power_factor_over_relaxation_time_1e10_W_per_m_K2_s": {"300 K": 11, "600 K": null}, "doping_at_that_power_factor_per_cm3": {"300 K": 1e+20, "600 K": null}, "seebeck_coefficient_at_that_power_factor_microvolt_per_K": {"300 K": -101, "600 K": null}}, "gap_of_these_bands_eV": 0.89}, "ground_state": {"method": "r²SCAN+rVV10", "program": "dft", "energy_above_hull_meV_per_atom": 9, "magnetic_order": "none"}, "notes_on_the_results": {"notes": ["The bands are r²SCAN's, corrected by a fit to HSE06's own levels at 37 k-points. Near the edges the fit misses a point that is left out of it by about 5 meV, on average.", "The bands have a gap of 0.89 eV, against a gap of 0.65 eV in r²SCAN with spin–orbit coupling.", "Within 0.3 eV of their bottom, the conduction bands have minima at Γ (one valley) and at M (3 valleys, 0.13 eV higher). Valleys with a barrier of under 15 meV between them count as one. Where two bands cross, the interpolation can make the crossing look like a valley.", "The sums count the calculated bands' states within 1.2 eV of the band edges, with BoltzTraP2's limit on the Fermi function's argument (fd._FD_XMAX) set to 60. For the second set, our script finds the mean squared velocity at each energy in bins of 0.005 meV, on up to eight randomly shifted k-meshes.", "BoltzTraP2 interpolated the bands from 792 k-points that symmetry leaves distinct, and misses further points near the edges by about 1 meV. The crystal's lattice planes lie up to 10.3 Å apart, so each k-point near a band edge was put on a line of 12 across the zone, at right angles to those planes. As a check, the sums were repeated with lines of half as many, and with a Fourier series that is smoother from one line to the next, each time with other random shifts. That changes the given tables of Seebeck coefficients and conductivities by 5% or less, with a coefficient's size taken as at least 86 μV/K and at most 500. Any that it changes by over 5%, or doesn't give, is null, as is an axis's coefficient wherever its conductivity is. So is any mass or power factor that rests on one, or itself changes by over 10%, or whose best doping isn't settled.", "The undoped crystal's own electrons and holes change the coefficient by 10 μV/K or more up to 10¹⁸ per cm³ at 900 K, and the second set's often at heavier doping and lower temperature too. Those values hang on the gap, and on giving electrons and holes the same relaxation time.", "The undoped values hang on the gap, and the coefficient above all on the assumption that electrons and holes have the same relaxation time. At 600 K they hold only for a perfect crystal, since a real one's defects can outnumber so few carriers. At 300 K so few carriers cross the gap that they aren't given.", "The highest power factor is sought among the dopings of 10¹⁷ to 10²¹ per cm³ that give the coefficient the carriers' own sign, and leave the Fermi level within 0.5 eV of the gap. At 300 K its coefficient is under 100 μV/K in size, so the carriers' own conduction of heat would leave a poor thermoelectric.", "The remaining notes are on the crystal's structure and ground state.", "The crystal lies 9 meV per atom above another structure of this formula, a measured one (COD 1537778) in space group F-43m."]}, "run_times": {"this_property": ["r²SCAN single point, 2 runs (6 atoms): 9 s (75 k-points) and 18 s (243 k-points) on 4 vCPUs (Intel Xeon Platinum 8488C).", "r²SCAN single point with band energies, 2 runs (6 atoms, 144 k-points): 12 s (bands at 18 k-points) and 29 s (bands at 113 k-points) on 4 vCPUs.", "r²SCAN+SOC single point with band energies, 11 runs (6 atoms, 144 k-points): from 10 s (bands at 31 k-points) to 69 s (bands at 112 k-points) on 16 vCPUs, summing to 6.9 min.", "r²SCAN+SOC single point with band energies, 3 runs (6 atoms, 144 k-points): from 19 s (bands at 7 k-points) to 62 s (bands at 5 k-points) on 4 vCPUs, summing to 2.0 min.", "Gaussian-process model of a hybrid's correction to the bands, 3 runs: 2 s each on 4 vCPUs (AMD EPYC), summing to 6 s.", "HSE06+SOC single point with band energies, 2 runs (6 atoms, 36 k-points, light settings): 2.0 min (bands at 12 k-points) and 4.3 min (bands at 18 k-points) on 16 vCPUs.", "BoltzTraP2, band interpolation and Boltzmann transport, 3 runs (6 atoms, 12 bands): from 27 s (792 irreducible k-points) to 43 s (633 irreducible k-points) on 4 vCPUs (Intel Xeon), summing to 1.9 min.", "BoltzTraP2, band interpolation and search for valleys (6 atoms, 12 bands, 237 irreducible k-points): 13 s on 4 vCPUs (Intel Xeon).", "Together these used 3.9 vCPU-hours."]}}